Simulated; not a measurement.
{"formula": "C2H3N5O2", "space_group": "P2_1/c", "property": "band gap", "method": {"name": "HSE06, without phonons or spin–orbit coupling, but for the values that name the coupling", "program": "dft", "known_error": "In our tests on crystals of molecules or rare-gas atoms, HSE06's gap was 2 to 4.6 eV narrower than our G₀W₀'s and 3.8 narrower than one measured band gap, though 0.3 above one edge of absorption."}, "notes": ["HSE06's band edges were sought on its k-mesh, at points where the ground state's bands lie at or near their edges, and where its own levels pointed to a narrower gap. So a place that symmetry doesn't fix is usually taken from those bands, and is only rough.", "Coordinates of k are in the reciprocal axes of the conventional cell."], "structure": {"cell": {"a": 6.128, "b": 4.894, "c": 15.947, "beta": 95.38}, "sites": [["C", "4e", 0.2097, 0.206, 0.4621], ["C", "4e", 0.2557, -0.0297, 0.2614], ["H", "4e", 0.0352, 0.2546, 0.9626], ["H", "4e", 0.2999, 0.1018, 0.9653], ["H", "4e", 0.2693, 0.0734, 0.5137], ["O", "4e", 0.1122, 0.1669, 0.1394], ["O", "4e", 0.3083, 0.7007, 0.6322], ["N", "4e", 0.1741, 0.1571, 0.3095], ["N", "4e", 0.2231, -0.0202, 0.1711], ["N", "4e", 0.2467, 0.0672, 0.3844], ["N", "4e", 0.365, 0.6607, 0.8831], ["N", "4e", 0.3716, 0.7244, 0.8038]], "relaxed_in": "r²SCAN+rVV10", "starting_structure": "a measured one from the Crystallography Open Database"}, "values": {"band_gap_eV": 4.82, "gap_type": "indirect, but nearly direct", "valence_top_at": "Γ", "conduction_bottom_at": "near k = (0.1, 0.42, 0.08)", "least_direct_gap_eV": 4.85, "least_direct_gap_at": "zone-boundary point k = (0.5, 0.5, 0)", "band_gap_with_spin_orbit_eV": 4.82}, "ground_state": {"method": "r²SCAN+rVV10", "program": "dft", "energy_above_hull_meV_per_atom": 583, "band_gap_eV": 3.62, "magnetic_order": "none"}, "notes_on_the_results": {"notes": ["Spin–orbit coupling doesn't change the gap in r²SCAN on this structure, and so is taken not to change HSE06's.", "The remaining notes are on the crystal's structure and ground state.", "Its volume ends 7% smaller than in the measured structure from which it began. The calculation leaves out thermal and zero-point expansion.", "Another structure of this formula, a measured one (COD 4037665) in space group Iba2, made of separate C₂H₃O₂N₅ molecules whose atoms are bonded differently, lies 28 meV per atom below the crystal."]}, "run_times": {"this_property": ["HSE06 single point with band energies (48 atoms, 12 k-points, bands at 9 k-points): 38 s on 16 vCPUs (Intel Xeon).", "r²SCAN single point, 2 runs (48 atoms): 6 s (24 k-points) and 19 s (80 k-points) on 16 vCPUs (Intel Xeon).", "r²SCAN single point with band energies, 3 runs (48 atoms, 24 k-points): from 10 s (bands at 15 k-points) to 17 s (bands at 41 k-points) on 16 vCPUs (Intel Xeon), summing to 41 s.", "r²SCAN+SOC single point with band energies (48 atoms, 24 k-points, with a search for the band edges over many further k-points): 28 s on 16 vCPUs (Intel Xeon).", "Together these used 35 vCPU-minutes.", "Of these, the runs added for a study of the band edges with spin–orbit coupling (methods run: r²SCAN, r²SCAN+SOC) used 25 vCPU-minutes.", "A calculation may also rest on runs that weren't added for it."]}}